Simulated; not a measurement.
{"guest": "Sb", "face": "CoSi(100)", "about": "Sb in place of Co, from the face inwards. That bears on whether it gathers at the face of a growing film of CoSi, or is buried in it. The face was cut from the crystal with a = 4.42 Å, with Co and Si outermost. In r²SCAN+rVV10 a thinner clean slab has a lower magnetic state, which isn't used.", "method": "Plane-wave PAW DFT in VASP 6.6.1, with its usual datasets at 450 eV. rev-vdW-DF2 made the structures, from the proposals of the learned potential PET-MAD. RPBE, BEEF-vdW and r²SCAN+rVV10 are single points on those, with all lengths scaled to each one's own lattice. The face is an ideal one, in a small cell with no other defect, and energies are electronic unless they say otherwise. The slab is Co40Si40, 9.7 Å thick with its lowest 24 atoms held, in a cell of 0.78 nm² by 23.3 Å. Its k-mesh is 3×3 for structures and 4×4 shifted for energies, which are extrapolated from a Gaussian smearing of 0.2 eV, and have a dipole correction. The slab's runs have no spin, and each state was tested for a magnet from one start in rev-vdW-DF2. Against rev-vdW-DF2's, lengths are +0.9% in RPBE, +0.3% in BEEF-vdW, -0.9% in r²SCAN+rVV10. The guest is counted from SbH3 less 3/2 H2, in the gas, and the atom that it replaces from ferromagnetic solid Co, which needn't be in equilibrium with this compound.", "search": "One Co atom was replaced in each of 4 of its planes. At each site, PET-MAD relaxed 32 starts up to 1.5 Å off the site, and DFT the lowest one or two that stayed within 2.4 Å of it and left the other atoms on theirs. Any structure in which whole planes of the film had slid was set aside, even if lower, since these values are for the unfaulted film. The guest may be lower between the atoms, on top of the face, or where a neighbour has filled the site, none of which is sought here, and nor is any barrier.", "known_errors": ["Our check against measurements, mostly quoted ones, had only lone atoms in pure metals, with no halogen and only two on a lattice site. It added the interstitials' zero-point energies. For the deepest H's energy against the enthalpy of solution in the bulk, in 14 cases (H), rev-vdW-DF2 was off by a mean 0.11 eV (24% of their mean size), and by 21% in the changes between them, which met our mark. The first figure is 42% in RPBE, 52% in BEEF-vdW and 23% in r²SCAN+rVV10. For the face's state against the deepest, beside the enthalpy of segregation, in 15 cases (C, S, Si and H), rev-vdW-DF2 was off by a mean 0.29 eV (23% of their mean size), and by 56% in the changes between them, which missed our mark. The first figure is 25% in RPBE, 25% in BEEF-vdW and 30% in r²SCAN+rVV10. Those on a lattice site were off by 0.70 eV (50%) and 0.75 eV (79%), against measurements that we had marked beforehand as weak.", "In random samples, the differences between a case's states and tops moved by a mean 0.01 eV (1% of their mean size) and at most 0.10 eV, in 174 cases, with two more k-points each way in rev-vdW-DF2. Lone atoms' formation energies then moved by a mean 0.01 eV (1% of their mean size) and at most 0.14 eV, in 171 cases. The Bader charges' grid wasn't tested.", "Our DFT code, a second code with its own datasets, differed on the energies between states and tops by a mean 0.02 eV (1% of their mean size) and at most 0.14 eV, in 122 cases, and in r²SCAN+rVV10 by a mean 0.02 eV (1% of their mean size) and at most 0.15 eV, in 122 cases. It didn't repeat the formation energies.", "On lattice sites, a larger slab moved those differences in rev-vdW-DF2 by a mean 0.11 eV (13% of their mean size) and at most 0.53 eV, in 18 cases, and the formation energies by a mean 0.09 eV (5% of their mean size) and at most 0.59 eV, in 20 cases.", "Between the atoms, a larger slab moved those differences in rev-vdW-DF2 by a mean 0.08 eV (4% of their mean size) and at most 0.37 eV, in 9 cases, and the formation energies by a mean 0.05 eV (4% of their mean size) and at most 0.20 eV, in 9 cases.", "With three times the starts, on the same potential, 1 of 119 states and 1 of 15 tops were new or over 0.05 eV lower."], "sites": [{"site_under_the_outermost_atoms_Å": 0.1, "the_guest_lies": "beside or over the vacancy, rather than in it", "formation_energy_eV": {"rev-vdW-DF2": -1.12, "RPBE": -0.56, "BEEF-vdW": -0.93, "r²SCAN+rVV10": -1.13, "range": "0.57 eV, 61% of their mean size", "signs": "agree"}, "energy_over_that_at_4.3_Å_eV": {"rev-vdW-DF2": -5.13, "RPBE": -5.04, "BEEF-vdW": -5.2, "r²SCAN+rVV10": -5.68, "range": "0.64 eV, 12% of their mean size", "signs": "agree"}, "in_rev-vdW-DF2": {"move_off_the_site_Å": 1.11, "height_over_the_clean_face's_outermost_atoms_Å": 1.0, "nearest_neighbours_Å": {"Si": [2.64, 2.79, 2.89, 3.07], "Co": [2.91, 3.03]}, "bader_charge_e": 0.13, "largest_move_of_a_film_atom_Å": 0.21, "it_and_its_neighbours_Å": "Sb 0.00 0.00 1.00; Si -1.97 -0.14 -0.75; Si 1.24 2.29 0.01; Si 1.22 -2.43 0.04; Co -0.98 2.07 -0.80; Co -0.94 -2.22 -0.84; Si 2.56 -0.08 -0.68"}}, {"site_under_the_outermost_atoms_Å": 0.9, "the_guest_lies": "beside or over the vacancy, rather than in it", "formation_energy_eV": {"rev-vdW-DF2": -1.26, "RPBE": -0.75, "BEEF-vdW": -1.02, "r²SCAN+rVV10": -1.41, "range": "0.66 eV, 59% of their mean size", "signs": "agree"}, "energy_over_that_at_4.3_Å_eV": {"rev-vdW-DF2": -5.27, "RPBE": -5.23, "BEEF-vdW": -5.29, "r²SCAN+rVV10": -5.95, "range": "0.72 eV, 13% of their mean size", "signs": "agree"}, "in_rev-vdW-DF2": {"move_off_the_site_Å": 2.18, "height_over_the_clean_face's_outermost_atoms_Å": 1.31, "nearest_neighbours_Å": {"Si": [2.61, 2.79, 3.15, 3.16], "Co": [2.73, 2.74]}, "bader_charge_e": 0.12, "largest_move_of_a_film_atom_Å": 0.22, "it_and_its_neighbours_Å": "Sb 0.00 0.00 1.31; Si 2.17 0.03 -0.12; Co 1.13 -2.08 -0.03; Co 1.14 2.11 -0.02; Si -2.49 -0.01 0.05; Si -1.04 -2.27 -0.60; Si -0.99 2.21 -0.73"}}, {"site_under_the_outermost_atoms_Å": 3.0, "the_guest_lies": "in the site", "formation_energy_eV": {"rev-vdW-DF2": 3.14, "RPBE": 3.57, "BEEF-vdW": 3.34, "r²SCAN+rVV10": 3.51, "range": "0.43 eV, 13% of their mean size", "signs": "agree"}, "energy_over_that_at_4.3_Å_eV": {"rev-vdW-DF2": -0.87, "RPBE": -0.91, "BEEF-vdW": -0.93, "r²SCAN+rVV10": -1.03, "range": "0.16 eV, 17% of their mean size", "signs": "agree"}, "in_rev-vdW-DF2": {"move_off_the_site_Å": 0.36, "height_over_the_clean_face's_outermost_atoms_Å": -2.72, "nearest_neighbours_Å": {"Co": [2.49, 2.52, 2.62, 2.68, 2.81, 2.97], "Si": [2.62, 2.64, 2.68, 2.7, 2.74, 2.74, 2.93]}, "bader_charge_e": 0.29, "largest_move_of_a_film_atom_Å": 0.73, "it_and_its_neighbours_Å": "Sb 0.00 0.00 -2.72; Co 0.91 -1.34 -0.82; Co -1.27 2.09 -2.09; Co -1.28 -2.21 -2.15; Si 1.00 2.42 -2.92; Si -2.53 0.07 -1.98; Co 2.07 0.79 -4.21; Si 0.93 -2.51 -2.87; Si -1.43 -1.51 -4.44; Si 0.02 0.76 -5.34; Si 2.60 -0.07 -1.87; Co -2.19 0.76 -4.30; Si 0.01 0.93 0.06; Co 0.86 -1.42 -5.19"}}, {"site_under_the_outermost_atoms_Å": 4.3, "the_guest_lies": "in the site", "formation_energy_eV": {"rev-vdW-DF2": 4.02, "RPBE": 4.48, "BEEF-vdW": 4.27, "r²SCAN+rVV10": 4.54, "range": "0.52 eV, 12% of their mean size", "signs": "agree"}, "in_rev-vdW-DF2": {"move_off_the_site_Å": 0.4, "height_over_the_clean_face's_outermost_atoms_Å": -3.97, "nearest_neighbours_Å": {"Co": [2.48, 2.55, 2.57, 2.62, 2.9, 2.96], "Si": [2.52, 2.64, 2.68, 2.69, 2.79, 2.88, 2.94]}, "bader_charge_e": 0.26, "largest_move_of_a_film_atom_Å": 1.19, "it_and_its_neighbours_Å": "Sb 0.00 0.00 -3.97; Co 2.20 -0.79 -3.14; Si -1.45 1.66 -2.75; Co -2.27 -0.70 -3.04; Co 0.90 1.48 -2.07; Co -1.20 -1.97 -5.20; Si 1.05 -2.39 -4.35; Si -2.35 0.11 -5.25; Si 0.92 2.50 -4.36; Si 2.45 0.10 -5.30; Si 0.04 -0.79 -6.74; Co -1.27 2.30 -5.17; Si 0.84 -0.96 -1.32; Co 0.92 1.37 -6.43"}}], "doubts": ["Some of these results are doubtful; see the notes after them."], "notes_on_the_results": {"doubts": ["The clean slab may be a magnet, as its test with spin gave no usable energy.", "The state at 0.1 Å isn't the lowest that was found. A structure with the guest over 2.4 Å from the site lies 0.41 eV lower, in rev-vdW-DF2 on the structures' mesh, and such structures weren't sought for themselves.", "The state at 3.0 Å may be a magnet, as its test with spin gave no usable energy.", "The state at 3.0 Å isn't the lowest that was found. A structure with one of the film's atoms moved by over 1.5 Å lies 2.82 eV lower, in rev-vdW-DF2 on the structures' mesh, and such structures weren't sought for themselves.", "The state at 4.3 Å isn't the lowest that was found. A structure with one of the film's atoms moved by over 1.5 Å lies 2.07 eV lower, in rev-vdW-DF2 on the structures' mesh, and such structures weren't sought for themselves."]}, "run_times": ["rev-vdW-DF2 single points on a crystal at several volumes in VASP, 2 runs (2 to 8 atoms): 432 to 525 s each on 16 vCPUs (AMD EPYC).", "RPBE single points on a crystal at several volumes in VASP, 2 runs (2 to 8 atoms): 76 to 93 s each on 16 vCPUs (AMD EPYC).", "BEEF-vdW single points on a crystal at several volumes in VASP, 2 runs (2 to 8 atoms): 399 to 598 s each on 16 vCPUs (AMD EPYC).", "r²SCAN+rVV10 single points on a crystal at several volumes in VASP, 2 runs (2 to 8 atoms): 214 to 354 s each on 16 vCPUs (AMD EPYC).", "a search with the learned potential PET-MAD, 5 runs (80 atoms): 90 to 138 s each on 16 vCPUs (AMD EPYC, Intel Xeon).", "rev-vdW-DF2 relaxation of a slab in VASP, with the learned potential PET-MAD choosing the steps, 11 runs (80 atoms): 688 to 3,780 s each on 16 vCPUs (AMD EPYC, Intel Xeon).", "rev-vdW-DF2 single point on a slab in VASP, with Bader's charges by critic2, 6 runs (80 atoms): 526 to 1,065 s each on 16 vCPUs (AMD EPYC, Intel Xeon).", "RPBE, BEEF-vdW and r²SCAN+rVV10 single points on a slab in VASP, 5 runs (80 atoms): 2,099 to 4,906 s each on 16 vCPUs (AMD EPYC, Intel Xeon).", "rev-vdW-DF2 test for spin in VASP, 5 runs (80 atoms): 3,258 to 8,037 s each on 16 vCPUs (AMD EPYC, Intel Xeon).", "rev-vdW-DF2 relaxation of a molecule, and its single points in four functionals, in VASP, 2 runs (2 to 4 atoms): 132 to 213 s each on 16 vCPUs (AMD EPYC)."]}